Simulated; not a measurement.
{"formula": "La2ScRh4Sb3", "space_group": "P-4m2", "property": "magnetic ground state among collinear orders", "method": {"name": "r²SCAN", "program": "dft", "known_error": "On metals with no moment on V to Ni or in an f shell in our tests, it told rightly whether a magnet has a net moment or is an antiferromagnet in 4 of 7, gave moments to 7 of 18 that have no magnetic order, and made weak magnets' moments several times too large. Its competing phases and elements may have used any of our builds. Put on one zero, their energies agreed within 0.13 meV per atom in nine of ten, but about one magnetic run in fifty ended in another state."}, "notes": ["The moments are spins alone, and a site's is that within a sphere whose radius is about 0.4 of its atom's shortest bond.", "A label such as Rh1 counts that element's sites, in the structure's order.", "The values with spin–orbit coupling rest on a further run, with no atom moved and the spins started along c. All the others leave it out.", "The magnetic orders were compared without spin–orbit coupling, which is strong on Rh, and can change which is lowest."], "caution": "Some of these results are doubtful; see the notes after them.", "values": {"magnetic_order": "antiferromagnetic", "kind_of_order_is_decided_in_this_method": false, "net_moment_μB_per_formula_unit": 0.0, "site_moments_μB": {"La": [0.03, -0.03], "Rh1": [0.35, -0.35], "Rh2": [0.36, -0.36]}, "with_spin_orbit": {"sizes_of_spin_moments_μB": {"Rh": {"from": 0.01, "to": 0.32}}}, "without_it_on_the_same_k_points": {"sizes_of_spin_moments_μB": {"Rh": {"from": 0.01, "to": 0.33}}}, "list_of_orders": [{"order": "the ground state's order (spins opposed in none of the Rh1–Rh1 pairs at 4.43 Å and all at 11.00 Å)", "energy_meV_per_magnetic_atom": -0.9}, {"order": "parallel spins", "energy_meV_per_magnetic_atom": 0}, {"order": "spins opposed in all of the Rh1–Rh1 pairs at 4.43 Å and all at 11.00 Å (0.3 μB on only half of the Rh)", "energy_meV_per_magnetic_atom": 5.2}, {"order": "spins opposed in all of the Rh1–Rh1 pairs at 4.43 Å and none at 11.00 Å (0.3 μB on only half of the Rh)", "energy_meV_per_magnetic_atom": 5.3}]}, "structure": {"cell": {"a": 4.43, "c": 11.002}, "sites": [["La", "2g", 0, 0.5, 0.2606], ["Sc", "1a", 0, 0, 0], ["Rh", "1c", 0.5, 0.5, 0.5], ["Rh", "1d", 0, 0, 0.5], ["Rh", "2g", 0, 0.5, 0.865], ["Sb", "1b", 0.5, 0.5, 0], ["Sb", "2g", 0, 0.5, 0.63]], "relaxed_in": "r²SCAN", "starting_structure": "a calculated one from the Alexandria database"}, "ground_state": {"method": "r²SCAN", "program": "dft", "energy_above_hull_meV_per_atom": 44}, "notes_on_the_results": {"notes": ["By their coarse meshes of k-points, the list's energies can be several meV off.", "The magnetic order is undecided, since the lowest states are too close to rank with confidence. One of them has a net moment of 0.9 μB per formula unit, and the values are for another. Spins are parallel out to 9.91 Å, and opposed in all of the Rh1–Rh1 pairs at 11.00 Å and in all of the Rh2–Rh2 pairs at 11.00 Å. The spins form alternating (001) layers, 11.0 Å apart. DFT often gives a metal weak moments that the real one lacks, so this one's may not be real.", "This is the lowest state found from 11 collinear starts. The list's distances and energies, per magnetic atom, are from rougher runs with fewer k-points, on the structure relaxed from parallel spins. With the full k-points, and relaxed only where that promised a gain, this state lies 0.4 meV per magnetic atom below parallel spins. Relaxing this order promised next to no gain, so its structure is the one to which the parallel start relaxed. The list leaves out the state without moments, which lies at +12.4. The atoms that count as magnetic here are half of the Rh."]}}